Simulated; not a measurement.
{"formula": "CeCuCd", "space_group": "P-62m", "property": "a calculation that gave no result", "of": {"calculation": "small strains"}, "method": {"name": "small strains, for the crystal as relaxed in r²SCAN", "program": "The DFT code for the ground state"}, "notes": ["The remaining notes are on the crystal's structure and ground state.", "r²SCAN leaves the 4f electron of trivalent Ce at the Fermi level, which can make an insulator a metal. A partly filled 4f shell has several states in r²SCAN, and a calculation can end in one that is up to 0.1 eV per atom above the lowest.", "r²SCAN can give a metal moments that are too large, or that the real one lacks, and can choose the wrong order."], "caution": "The crystal's structure or ground state is in some doubt; see the notes after the results.", "structure": {"cell": {"a": 7.598, "c": 4.057}, "sites": [["Ce", "3f", 0.4163, 0, 0], ["Cu", "1a", 0, 0, 0], ["Cu", "2d", "1/3", "2/3", 0.5], ["Cd", "3g", 0.758, 0, 0.5]], "relaxed_in": "r²SCAN", "starting_structure": "a calculated one from the Materials Project"}, "ground_state": {"method": "r²SCAN", "program": "dft", "energy_above_hull_meV_per_atom": 23, "magnetic_order": "ferromagnetic", "kind_of_order_is_decided_in_this_method": false}, "notes_on_the_results": {"notes": ["A strained cell's electrons did not reach self-consistency.", "The remaining notes are on the crystal's structure and ground state.", "Learned potentials relaxed some other structures of this formula and put them higher, and DFT didn't calculate them, so one may still be lower.", "The magnetic order is undecided, since the lowest states are too close to rank with confidence.", "The magnetic order is in doubt, since the runs that ranked the orders may have filled the orbitals differently."]}, "run_times": {"this_calculation": ["r²SCAN relaxation in a fixed cell for the elastic constants, 2 runs (9 atoms, 1,377 k-points, spin-polarised, 3 steps): 5.0 to 5.3 min each on 16 vCPUs (AMD EPYC).", "r²SCAN relaxation in a fixed cell for the elastic constants, with its SCF unconverged, 7 runs (9 atoms, 1,377 k-points, spin-polarised): 18 to 49 min each on 16 vCPUs (AMD EPYC), summing to 3.6 h.", "Together these used 60 vCPU-hours."]}}